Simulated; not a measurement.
{"material": "amorphous SiO₂/largely crystalline HfO₂ with an oxide layer of 75% Ac and 25% Lu", "family": "dipole layers between amorphous silica and largely crystalline hafnia", "design": {"dopant": "Ac", "codopant": "Lu", "share": 25}, "added_cations_1e14_per_cm2": {"Ac": 5.44, "Lu": 1.81}, "method": "Learned potentials made this structure. NEP89 quenched the two films, and PET-MAD relaxed them, and then, with every mass set to 25 u, melted the middle of the stack at 5000 K, held it at 3200 K for 4.5 ps, cooled it to 1400 K in 9 ps and then to 100 K, and relaxed it. r²SCAN at 500 eV (PAW, Γ point, dipole correction) then relaxed it for up to 12 steps, towards 0.12 eV/Å. Atoms tagged 0 stayed where the potentials put them, and those tagged 2 moved as one body. The undoped stacks' and crystalline oxides' values were calculated beforehand in the DFT code, with the same PAW files. A threshold shift is the vacuum step of a blank, which is the same stack with a layer of HfO₂, less this stack's.", "check_against_measurements": "This method missed its check: for six elements, differences between mean shifts were 0.32 V off, where 0.25 was allowed and predicting no change gives 0.44. That supports a large change's direction, and not its size. The other quantities are unchecked. No measured shift was compared for Ac. No measured shift was compared for Lu.", "limits": "There is no silicon channel, gate metal or fixed charge, and the layer was put at the interface by hand. The potentials have no explicit long-range electrostatics. PET-MAD's energies favour large dipoles more than r²SCAN's do, so it probably exaggerates differences between layers. The slab's free faces can set its gap. The melt's height is fixed by an assumed volume for each oxide, which the added thickness mostly repeats.", "note": "This is one small glass. Its step scatters from glass to glass by 0.6 to 1.2 V, depending on the layer, so only the mean of many is a prediction. A state's shares are as the DFT code divides it among the atoms, and another division would give other shares.", "zero_of_the_shifts": "The blank only adds HfO₂ to HfO₂, which should shift nothing, yet its vacuum step lies 0.26 ± 0.05 V from that of the stack with no layer, for an unknown cause. So the zero of these shifts is unsure by about that much, and those from the blank were mostly more negative than the measured ones.", "threshold_shift_of_all_cells_V": {"mean": -0.499, "standard_error": 0.071, "cells": 128, "mean_from_the_stack_with_no_layer": -0.234}, "r2SCAN": {"vacuum_step_hafnia_less_silica_eV": -1.215, "slab_gap_eV": 3.961, "highest_filled_state_shares": {"Si": 0.01, "O": 0.95, "Hf": 0.01, "Ac": 0.02, "Lu": 0.01}, "lowest_empty_state_shares": {"Si": 0.0, "O": 0.4, "Hf": 0.6, "Ac": 0.0, "Lu": 0.0}, "threshold_shift_V": -0.311, "largest_force_left_eV_per_angstrom": 0.079, "dopants": {"Ac": {"effective_coordination_number": 5.51, "oxygen_bond_angstrom": 2.532, "share_of_its_oxygens_on_Si": 0.3, "share_of_its_oxygens_on_Hf": 0.7}, "Lu": {"effective_coordination_number": 4.63, "oxygen_bond_angstrom": 2.186, "share_of_its_oxygens_on_Si": 0.75, "share_of_its_oxygens_on_Hf": 0.38}}, "Si_O_Si_bridges": 41, "oxygens_on_one_Si": 14, "O_O_bonds": 0}, "structure_from_the_learned_potentials": {"cell_angstrom": [10.5, 10.5, 30.0], "elements": "Si Si O O Si O Si O Si Si O O O O O O Si O O Si O O Si O O O O O Si O O O O Si O O Si Si O O Si O Si Si O O Si Si O O O O O O Si O O O O O O O Si O O Si O Si Si O O Si O O O Hf Hf O Hf Hf O Hf Hf O O O O O O Hf O O O O O O O O O Hf Hf O O O Hf Hf O O O Hf O O O O Hf O Hf O O Hf Hf O Hf Hf Hf Hf O O O O O Hf O Hf O O O O O Hf O O O Hf O Ac Ac O O Ac O O O Ac O Ac O O Lu O O O Ac Lu", "tags": "10101111000111100010000110110000000110011110001110101001110001100001000111221222111212212211122122212112111212222121112212112121112222112121112211111111111111111111", "positions_angstrom": [[0.853, 3.226, 12.163], [3.743, 7.962, 6.341], [1.443, 2.954, 16.56], [6.683, 7.696, 8.236], [7.603, 7.713, 16.793], [1.205, 7.829, 9.679], [7.49, 8.547, 10.764], [2.725, 5.638, 9.413], [7.82, 4.75, 7.394], [2.595, 2.684, 7.67], [5.491, 1.182, 6.507], [2.289, 0.483, 12.453], [7.371, 8.966, 12.298], [4.464, 4.067, 10.539], [6.778, 9.712, 9.878], [7.615, 5.301, 8.912], [2.109, 6.927, 8.65], [10.08, 1.79, 8.507], [6.702, 7.086, 10.583], [6.416, 6.373, 9.12], [4.412, 10.348, 8.469], [3.906, 3.559, 7.99], [4.159, 0.345, 6.933], [0.33, 4.785, 12.148], [8.989, 6.405, 13.209], [9.396, 4.462, 7.23], [1.255, 6.975, 13.556], [4.647, 0.127, 11.054], [6.806, 7.455, 6.624], [1.114, 6.364, 7.518], [6.284, 1.548, 9.004], [2.072, 2.208, 9.106], [2.573, 7.153, 5.489], [4.028, 4.717, 9.11], [5.128, 5.672, 8.458], [0.316, 2.452, 13.474], [10.386, 8.793, 9.564], [6.64, 1.864, 7.438], [7.368, 5.939, 6.368], [4.899, 2.615, 12.848], [3.678, 10.214, 12.348], [10.312, 4.926, 14.684], [2.673, 7.867, 13.784], [9.496, 8.738, 6.696], [3.752, 9.564, 6.041], [1.523, 3.654, 6.997], [4.028, 3.718, 12.085], [0.69, 1.464, 9.614], [4.128, 5.093, 12.939], [0.493, 5.216, 5.301], [3.883, 7.023, 14.521], [6.892, 3.44, 7.161], [0.244, 2.251, 10.97], [9.544, 8.254, 8.257], [1.056, 6.641, 5.926], [9.164, 8.634, 10.64], [0.516, 10.32, 9.767], [4.471, 0.034, 13.792], [3.296, 7.754, 7.905], [2.926, 1.389, 6.78], [8.011, 1.134, 7.041], [8.697, 7.686, 15.56], [0.017, 5.869, 13.346], [10.473, 7.84, 5.744], [5.292, 7.533, 6.008], [9.605, 1.288, 7.013], [10.063, 10.273, 6.631], [5.508, 0.203, 9.642], [0.107, 3.94, 6.293], [7.954, 8.522, 6.154], [10.096, 2.412, 5.904], [4.712, 5.579, 14.374], [2.782, 1.04, 19.866], [8.105, 0.916, 19.522], [1.938, 4.126, 22.882], [8.658, 0.625, 24.264], [7.14, 5.746, 19.347], [4.656, 7.631, 22.689], [3.411, 0.627, 24.274], [6.072, 2.377, 23.163], [8.768, 9.154, 20.581], [2.021, 9.635, 19.071], [1.707, 2.2, 18.497], [9.908, 4.129, 22.678], [3.062, 3.589, 19.123], [9.907, 0.628, 22.682], [4.707, 2.38, 24.64], [5.912, 9.454, 21.08], [4.657, 0.631, 22.686], [0.824, 5.877, 23.164], [3.544, 6.088, 20.022], [8.815, 6.273, 20.271], [0.215, 2.403, 20.971], [9.906, 7.628, 22.679], [1.937, 7.629, 22.884], [5.605, 4.445, 18.779], [9.955, 2.38, 24.638], [7.515, 9.378, 24.688], [7.514, 5.873, 24.693], [7.191, 9.56, 19.425], [6.072, 9.377, 23.166], [5.537, 1.613, 16.035], [8.121, 3.932, 19.644], [2.264, 2.378, 24.699], [6.012, 1.447, 14.149], [9.825, 0.539, 20.543], [0.96, 6.047, 16.887], [2.265, 9.378, 24.698], [3.45, 9.177, 20.444], [3.409, 7.627, 24.275], [7.186, 0.627, 22.872], [4.657, 4.135, 22.688], [1.937, 0.627, 22.885], [3.101, 8.338, 17.844], [0.824, 2.377, 23.167], [5.397, 2.396, 20.86], [10.23, 7.663, 20.542], [5.89, 5.801, 21.061], [9.956, 9.374, 24.638], [8.661, 7.624, 24.265], [9.921, 4.279, 20.486], [7.514, 2.375, 24.687], [4.555, 0.549, 20.554], [4.663, 7.604, 20.603], [0.823, 9.376, 23.167], [0.004, 4.332, 16.669], [7.187, 4.127, 22.873], [6.351, 5.773, 14.195], [0.531, 8.23, 18.784], [2.433, 0.446, 17.344], [7.184, 7.625, 22.88], [3.409, 4.127, 24.274], [9.956, 5.875, 24.635], [8.66, 4.125, 24.263], [0.676, 5.859, 21.022], [0.765, 9.493, 21.019], [4.706, 5.878, 24.65], [7.26, 10.414, 14.39], [2.264, 5.878, 24.694], [4.457, 4.222, 20.44], [0.39, 0.599, 18.863], [5.545, 0.23, 18.763], [4.708, 9.38, 24.644], [6.07, 5.875, 23.171], [0.23, 3.778, 18.677], [9.121, 0.513, 13.112], [1.967, 1.222, 14.72], [6.1, 7.664, 19.179], [2.457, 3.286, 12.096], [0.319, 8.508, 16.316], [4.361, 4.767, 15.697], [7.749, 6.282, 17.52], [7.695, 2.538, 13.647], [4.536, 9.707, 16.443], [8.564, 3.72, 16.383], [3.233, 5.811, 17.55], [6.204, 7.977, 16.018], [8.04, 8.99, 17.695], [7.286, 7.756, 13.967], [3.308, 8.577, 12.454], [2.34, 8.967, 14.941], [10.459, 10.47, 14.89], [6.952, 2.481, 17.955], [8.124, 4.443, 14.402]]}, "structure_after_r2SCAN": {"cell_angstrom": [10.5, 10.5, 30.0], "elements": "Si Si O O Si O Si O Si Si O O O O O O Si O O Si O O Si O O O O O Si O O O O Si O O Si Si O O Si O Si Si O O Si Si O O O O O O Si O O O O O O O Si O O Si O Si Si O O Si O O O Hf Hf O Hf Hf O Hf Hf O O O O O O Hf O O O O O O O O O Hf Hf O O O Hf Hf O O O Hf O O O O Hf O Hf O O Hf Hf O Hf Hf Hf Hf O O O O O Hf O Hf O O O O O Hf O O O Hf O Ac Ac O O Ac O O O Ac O Ac O O Lu O O O Ac Lu", "tags": "10101111000111100010000110110000000110011110001110101001110001100001000111221222111212212211122122212112111212222121112212112121112222112121112211111111111111111111", "positions_angstrom": [[0.942, 3.296, 12.121], [3.743, 7.962, 6.341], [1.676, 3.173, 16.453], [6.683, 7.696, 8.236], [7.828, 7.818, 16.683], [1.211, 7.84, 9.667], [7.486, 8.562, 10.735], [2.721, 5.632, 9.407], [7.82, 4.75, 7.394], [2.595, 2.684, 7.67], [5.491, 1.182, 6.507], [2.355, 0.479, 12.365], [7.323, 9.028, 12.238], [4.524, 4.069, 10.5], [6.809, 9.697, 9.783], [7.615, 5.301, 8.912], [2.109, 6.927, 8.65], [10.08, 1.79, 8.507], [6.705, 7.091, 10.572], [6.416, 6.373, 9.12], [4.412, 10.348, 8.469], [3.906, 3.559, 7.99], [4.159, 0.345, 6.933], [0.494, 4.87, 12.044], [9.172, 6.517, 13.058], [9.396, 4.462, 7.23], [1.445, 7.066, 13.44], [4.736, 0.17, 11.03], [6.806, 7.455, 6.624], [1.114, 6.364, 7.518], [6.284, 1.548, 9.004], [2.072, 2.208, 9.106], [2.573, 7.153, 5.489], [4.028, 4.717, 9.11], [5.128, 5.672, 8.458], [0.391, 2.584, 13.45], [10.385, 8.792, 9.569], [6.64, 1.864, 7.438], [7.368, 5.939, 6.368], [5.013, 2.632, 12.759], [3.771, 10.258, 12.317], [10.505, 5.067, 14.578], [2.866, 7.921, 13.735], [9.496, 8.738, 6.696], [3.752, 9.564, 6.041], [1.523, 3.654, 6.997], [4.116, 3.729, 12.047], [0.696, 1.47, 9.621], [4.228, 5.107, 12.885], [0.493, 5.216, 5.301], [4.072, 7.05, 14.453], [6.892, 3.44, 7.161], [0.286, 2.303, 10.954], [9.544, 8.254, 8.257], [1.056, 6.641, 5.926], [9.164, 8.627, 10.633], [0.5, 10.328, 9.765], [4.575, 0.136, 13.733], [3.296, 7.754, 7.905], [2.926, 1.389, 6.78], [8.011, 1.134, 7.041], [8.911, 7.77, 15.451], [0.196, 5.982, 13.232], [10.473, 7.84, 5.744], [5.292, 7.533, 6.008], [9.605, 1.288, 7.013], [10.063, 10.273, 6.631], [5.537, 0.194, 9.619], [0.107, 3.94, 6.293], [7.954, 8.522, 6.154], [10.096, 2.412, 5.904], [4.898, 5.609, 14.279], [3.086, 1.297, 19.729], [8.374, 1.127, 19.377], [2.175, 4.403, 22.776], [8.894, 0.902, 24.158], [7.383, 5.973, 19.29], [4.893, 7.908, 22.583], [3.648, 0.904, 24.168], [6.308, 2.654, 23.058], [9.023, 9.397, 20.469], [2.313, 9.883, 18.992], [1.969, 2.424, 18.367], [10.145, 4.406, 22.572], [3.285, 3.841, 19.032], [10.144, 0.905, 22.576], [4.944, 2.658, 24.534], [6.19, 9.709, 20.976], [4.893, 0.908, 22.58], [1.061, 6.154, 23.058], [3.773, 6.322, 19.971], [9.098, 6.526, 20.118], [0.46, 2.663, 20.899], [10.142, 7.905, 22.573], [2.174, 7.906, 22.778], [5.819, 4.713, 18.702], [10.192, 2.657, 24.532], [7.752, 9.655, 24.582], [7.751, 6.15, 24.587], [7.459, 9.771, 19.298], [6.308, 9.654, 23.06], [5.73, 1.745, 15.937], [8.343, 4.17, 19.606], [2.501, 2.654, 24.593], [6.172, 1.514, 14.066], [10.07, 0.797, 20.428], [1.179, 6.21, 16.785], [2.502, 9.655, 24.592], [3.696, 9.47, 20.436], [3.646, 7.904, 24.17], [7.423, 0.904, 22.766], [4.894, 4.412, 22.582], [2.173, 0.904, 22.78], [3.436, 8.536, 17.892], [1.061, 2.654, 23.062], [5.647, 2.66, 20.771], [10.486, 7.92, 20.435], [6.129, 6.08, 20.978], [10.193, 9.65, 24.532], [8.897, 7.901, 24.159], [10.169, 4.534, 20.364], [7.75, 2.652, 24.581], [4.838, 0.804, 20.443], [4.875, 7.864, 20.468], [1.06, 9.654, 23.061], [0.212, 4.515, 16.564], [7.424, 4.404, 22.768], [6.523, 5.806, 14.04], [0.816, 8.482, 18.715], [2.679, 0.635, 17.25], [7.42, 7.902, 22.774], [3.646, 4.404, 24.169], [10.192, 6.152, 24.529], [8.896, 4.402, 24.157], [0.922, 6.119, 20.94], [1.008, 9.764, 20.938], [4.943, 6.155, 24.544], [7.376, 10.468, 14.33], [2.5, 6.155, 24.589], [4.677, 4.479, 20.346], [0.661, 0.862, 18.786], [5.822, 0.462, 18.664], [4.945, 9.657, 24.538], [6.306, 6.152, 23.065], [0.453, 3.978, 18.577], [9.308, 0.612, 13.071], [2.175, 1.365, 14.656], [6.344, 7.899, 19.086], [2.552, 3.277, 12.071], [0.512, 8.656, 16.259], [4.613, 4.8, 15.616], [7.972, 6.406, 17.443], [7.821, 2.612, 13.56], [4.796, 9.833, 16.346], [8.775, 3.855, 16.265], [3.497, 5.969, 17.437], [6.413, 8.022, 15.922], [8.275, 9.103, 17.582], [7.456, 7.791, 13.881], [3.504, 8.611, 12.399], [2.565, 9.011, 14.898], [10.67, 10.596, 14.844], [7.123, 2.704, 17.854], [8.335, 4.498, 14.277]]}, "run_times": ["melt and quench of 2 cells with the learned potential PET-MAD, 64 runs (164 atoms): 3,224 to 7,169 s each on 4 vCPUs (AMD EPYC, Intel Xeon).", "r²SCAN relaxation, 128 runs (164 atoms): 343 to 2,541 s each on 16 vCPUs (AMD EPYC, Intel Xeon).", "HSE06 single point, 4 runs (164 atoms): 760 to 2,092 s each on 16 vCPUs (AMD EPYC, Intel Xeon)."]}